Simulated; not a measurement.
{"formula": "NaLiTl2I4", "space_group": "P2/m", "property": "refractive index and optical absorption", "method": {"name": "r²SCAN with spin–orbit coupling, by independent particles, with the shift that would give HSE06's gap without the coupling, and without excitons, local fields or phonons", "program": "dft", "known_error": "In our tests it missed 15 measured gaps of compounds of Tl, Pb or Bi by 0.4 eV on average, mostly too low, and eight refractive indices were 4% too high."}, "notes": ["Each transition is smeared by 0.1 eV, which limits how well an onset is placed.", "In our tests on five halides of Tl or Pb, HSE06's gap with the coupling was 0.4 to 1.0 eV narrower than the measured one.", "The remaining notes are on the crystal's structure and ground state.", "Without spin–orbit coupling, the gap in r²SCAN+rVV10 of a halide of Tl or Pb is typically about 10% too narrow.", "With spin–orbit coupling a gap in r²SCAN+rVV10 is usually too narrow, so it needn't be nearer the real one than the gap without."], "caution": "Some of these results are doubtful; see the notes after them.", "values": {"refractive_index_at_long_wavelengths": 2.23, "electronic_permittivity": 4.97, "refractive_index_at_589_nm": 2.38, "refractive_index_at_589_nm_by_polarisation": {"along b": 2.32, "along a": 2.32, "perpendicular to the ab plane": 2.48}, "birefringence_at_long_wavelengths": 0.12, "birefringence_at_589_nm": 0.158, "abbe_number": null, "onset_of_direct_absorption_at_1_per_μm_eV": 3.18, "onset_above_band_gap_eV": 0.69, "onset_of_direct_absorption_at_10_per_μm_eV": 3.62, "direct_absorption_at_589_nm_per_μm": 0, "efficiency_of_an_ideal_solar_cell_0.5_μm_thick_by_direct_absorption_percent": 2.4}, "structure": {"cell": {"a": 7.889, "b": 4.548, "c": 8.352, "beta": 108.23}, "sites": [["Na", "1a", 0, 0, 0], ["Li", "1e", 0.5, 0.5, 0], ["Tl", "1f", 0, 0.5, 0.5], ["Tl", "1g", 0.5, 0, 0.5], ["I", "2m", 0.2699, 0, 0.7874], ["I", "2n", 0.2474, 0.5, 0.2164]], "relaxed_in": "r²SCAN+rVV10", "starting_structure": "a calculated one from the Alexandria database"}, "ground_state": {"method": "r²SCAN+rVV10", "program": "dft", "energy_above_hull_meV_per_atom": 29, "magnetic_order": "none"}, "notes_on_the_results": {"notes": ["Every transition is moved up by 0.21 eV, which without the coupling would make the least direct gap 3.42 eV, as in HSE06. The coupling narrows r²SCAN's least direct gap by 0.40 eV, to 2.81 eV, which the shift makes 3.02 eV. It narrows r²SCAN's band gap by 0.30 eV, and the same change turns the 2.79 eV in HSE06 into 2.49 eV.", "Some polarisation reaches 1 per μm at 3.11 eV, and at 3.29 eV all of them do, a spread of 0.17 eV. The first polarisation lies perpendicular to the ab plane and the last along b, 90° apart.", "Up to 10 eV, the mean ε₂, smoothed by 0.1 eV, has peaks of 6.9 at 4.0 eV, 8.4 at 4.9 eV, 8.1 at 5.6 eV and 4.9 at 7.4 eV.", "The mean index rises by 0.1321 from 656 to 486 nm, for an Abbe number of 10.4, which doesn't count, since with phonons the crystal would absorb some of that light across its indirect gap.", "Sunlight (AM1.5G) offers 6.3 mA/cm² above the band gap of 2.49 eV, of which a film 500 nm thick on a mirror, with no reflection at its front, absorbs 1.2 by direct transitions. With only the radiative loss of a perfect absorber with that gap, a film's efficiency would be 2.4%. With so indirect a gap a real film also absorbs with a phonon's help, as silicon does, and could be far more efficient.", "Without the coupling, by the same functional and shift, absorption would reach 1 per μm at 3.74 eV, which is 0.95 eV above its band gap of 2.79 eV; the spread between polarisations would be 0.42 eV; the index at 589 nm would be 2.30; the Abbe number would be 13.5; a film's efficiency would be 0.7%."]}, "run_times": {"this_property": ["r²SCAN single point, 2 runs (8 atoms): 10 s (32 k-points) and 22 s (140 k-points) on 4 vCPUs (Intel Xeon).", "r²SCAN single point with band energies (8 atoms, 32 k-points, bands at 97 k-points): 4 s on 16 vCPUs (AMD EPYC).", "r²SCAN single point with band energies (8 atoms, 32 k-points, bands at 21 k-points): 13 s on 4 vCPUs (Intel Xeon).", "HSE06 single point with band energies (8 atoms, 45 k-points, bands at 5 k-points): 20 s on 16 vCPUs (Intel Xeon).", "r²SCAN+SOC single point with band energies (8 atoms, 32 k-points, with a search for the band edges over many further k-points): 23 s on 16 vCPUs (Intel Xeon).", "r²SCAN+SOC single point with independent-particle optics (8 atoms, 50 k-points, 1,350-point k-mesh for the optics, 204 bands): 3.0 min on 16 vCPUs (AMD EPYC).", "r²SCAN single point with independent-particle optics (8 atoms, 50 k-points, 1,350-point k-mesh for the optics, 102 bands): 75 s on 16 vCPUs (Intel Xeon).", "r²SCAN single point with independent-particle optics (8 atoms, 54 k-points, 102 bands, k·p interpolation between the k-points): 95 s on 4 vCPUs (Intel Xeon).", "Together these used 89 vCPU-minutes."]}}